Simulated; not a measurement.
{"series": "the step H in the O vacancy → the vacancy + H on a nearby anion, in a cell of charge +1, at the O vacancy of amorphous SiO₂ in a stack of monoclinic HfO₂(001) on amorphous SiO₂, by its depth at interface 2, monoclinic HfO₂(001) over amorphous SiO₂", "what_changes": "its depth, and with it the local bonds and strain, which differ from site to site", "about": "These values are gathered from the members' own records, and the series may have further members that aren't given here. A pair of members is compared in the methods that have both. The methods disagree on it if two put it in opposite orders, each by more than any stated margin, and it's otherwise too close to tell if one is within that margin. Signs are counted likewise. A percentage is null where the mean size is within the margin. Agreement between methods doesn't show that they're right.", "quantities": [{"quantity": "the barrier from the start, in eV", "methods_and_checks": ["Plane-wave PAW DFT, with waves that fade out about a cutoff of 510 eV and end at 561, the one k-point (¼, ¼, ¼) and 0.01 eV of Gaussian smearing. A learned potential proposed each route, and r²SCAN and HSE06 each relaxed its ends and its elastic band, unless a member's note says otherwise. The other hybrids are single points on HSE06's path, and the other functionals on r²SCAN's. Each member has its own lowest route, so the partner atoms can differ, as well as what the series changes. A route has a start and an end. Each is this route's own local minimum, with the reactants or the products side by side, and their lowest form can lie well under it. Against 10 measured activation energies of H₂'s reaction with dangling bonds and of the H's loss, with zero-point terms, HSE06 was 0.35 eV off on average (16% of their size). That missed our marks, but beat predicting no change between like cases. The others' mean misses were: HISS 0.36 eV (17%), r²SCAN 0.39 eV (18%). At the Si and Ge of a channel, its barriers counted from H₂ in the gas were on average 0.33 eV too low (21%), and its energies to free an H atom 0.48 eV too high (18%). Some of the measured barriers count from H₂ dissolved in the oxide, which could move that first error by 0.1 eV (6%) either way. Those are all in Si, SiGe, SiC or SiO₂, and no other material's, passivant's or step's energy was checked."], "members": [{"member": "at a depth of -0.5 Å (O212, which was bonded to two Hf and one Si)", "note": "The two paths differ in whether Hf5–Si187 changes, so some of the functionals' spread may come from that.", "HSE06": 2.49, "HISS": 2.71, "r²SCAN": 2.51}, {"member": "at a depth of 0.6 Å (O139, which was bonded to one Hf and one Si)", "note": "In r²SCAN the end lies under 0.03 eV below the top, and so is hardly a minimum. In r²SCAN another route's end, with the products placed otherwise, lies 0.42 eV under this one's, so the barrier from there is that much higher. The two paths differ in whether Hf4–O137 changes, so some of the functionals' spread may come from that.", "HSE06": 2.57, "HISS": 2.81, "r²SCAN": 2.65}], "agreement": {"margin": 0.05, "all methods": {"on_each_member's_sign": {"agree": 2, "disagree": 0}, "on_each_pair's_order": {"agree": 1, "disagree": 0}}, "HISS against HSE06": {"on_each_member's_sign": {"agree": 2, "disagree": 0}, "on_each_pair's_order": {"agree": 1, "disagree": 0}, "mean_difference": 0.23, "mean_absolute_difference_as_percent_of_the_mean_size": 9.1, "mean_absolute_difference_in_changes_between_members_as_percent_of_their_mean_size": 25.0}, "r²SCAN against HSE06": {"on_each_member's_sign": {"agree": 2, "disagree": 0}, "on_each_pair's_order": {"agree": 1, "disagree": 0}, "mean_difference": 0.05, "mean_absolute_difference_as_percent_of_the_mean_size": 2.0, "mean_absolute_difference_in_changes_between_members_as_percent_of_their_mean_size": 75.0}}}, {"quantity": "the reverse barrier, in eV", "methods_and_checks": ["Plane-wave PAW DFT, with waves that fade out about a cutoff of 510 eV and end at 561, the one k-point (¼, ¼, ¼) and 0.01 eV of Gaussian smearing. A learned potential proposed each route, and r²SCAN and HSE06 each relaxed its ends and its elastic band, unless a member's note says otherwise. The other hybrids are single points on HSE06's path, and the other functionals on r²SCAN's. Each member has its own lowest route, so the partner atoms can differ, as well as what the series changes. A route has a start and an end. Each is this route's own local minimum, with the reactants or the products side by side, and their lowest form can lie well under it. Against 10 measured activation energies of H₂'s reaction with dangling bonds and of the H's loss, with zero-point terms, HSE06 was 0.35 eV off on average (16% of their size). That missed our marks, but beat predicting no change between like cases. The others' mean misses were: HISS 0.36 eV (17%), r²SCAN 0.39 eV (18%). At the Si and Ge of a channel, its barriers counted from H₂ in the gas were on average 0.33 eV too low (21%), and its energies to free an H atom 0.48 eV too high (18%). Some of the measured barriers count from H₂ dissolved in the oxide, which could move that first error by 0.1 eV (6%) either way. Those are all in Si, SiGe, SiC or SiO₂, and no other material's, passivant's or step's energy was checked."], "members": [{"member": "at a depth of -0.5 Å (O212, which was bonded to two Hf and one Si)", "note": "The two paths differ in whether Hf5–Si187 changes, so some of the functionals' spread may come from that.", "HSE06": 0.44, "HISS": 0.53, "r²SCAN": 0.35}, {"member": "at a depth of 0.6 Å (O139, which was bonded to one Hf and one Si)", "note": "In r²SCAN the end lies under 0.03 eV below the top, and so is hardly a minimum. In r²SCAN another route's end, with the products placed otherwise, lies 0.42 eV under this one's, so the barrier from there is that much higher. The two paths differ in whether Hf4–O137 changes, so some of the functionals' spread may come from that.", "HSE06": 0.04, "HISS": 0.05, "r²SCAN": 0.02}], "agreement": {"margin": 0.05, "all methods": {"on_each_member's_sign": {"agree": 1, "disagree": 0, "too_close_to_tell": 1}, "on_each_pair's_order": {"agree": 1, "disagree": 0}}, "HISS against HSE06": {"on_each_member's_sign": {"agree": 1, "disagree": 0, "too_close_to_tell": 1}, "on_each_pair's_order": {"agree": 1, "disagree": 0}, "mean_difference": 0.05, "mean_absolute_difference_as_percent_of_the_mean_size": 20.8, "mean_absolute_difference_in_changes_between_members_as_percent_of_their_mean_size": 20.0}, "r²SCAN against HSE06": {"on_each_member's_sign": {"agree": 1, "disagree": 0, "too_close_to_tell": 1}, "on_each_pair's_order": {"agree": 1, "disagree": 0}, "mean_difference": -0.055, "mean_absolute_difference_as_percent_of_the_mean_size": 22.9, "mean_absolute_difference_in_changes_between_members_as_percent_of_their_mean_size": 17.5}}}, {"quantity": "the reaction energy, in eV", "methods_and_checks": ["Plane-wave PAW DFT, with waves that fade out about a cutoff of 510 eV and end at 561, the one k-point (¼, ¼, ¼) and 0.01 eV of Gaussian smearing. A learned potential proposed each route, and r²SCAN and HSE06 each relaxed its ends and its elastic band, unless a member's note says otherwise. The other hybrids are single points on HSE06's path, and the other functionals on r²SCAN's. Each member has its own lowest route, so the partner atoms can differ, as well as what the series changes. A route has a start and an end. Each is this route's own local minimum, with the reactants or the products side by side, and their lowest form can lie well under it. Against 10 measured activation energies of H₂'s reaction with dangling bonds and of the H's loss, with zero-point terms, HSE06 was 0.35 eV off on average (16% of their size). That missed our marks, but beat predicting no change between like cases. The others' mean misses were: HISS 0.36 eV (17%), r²SCAN 0.39 eV (18%). At the Si and Ge of a channel, its barriers counted from H₂ in the gas were on average 0.33 eV too low (21%), and its energies to free an H atom 0.48 eV too high (18%). Some of the measured barriers count from H₂ dissolved in the oxide, which could move that first error by 0.1 eV (6%) either way. Those are all in Si, SiGe, SiC or SiO₂, and no other material's, passivant's or step's energy was checked."], "members": [{"member": "at a depth of -0.5 Å (O212, which was bonded to two Hf and one Si)", "note": "The two paths differ in whether Hf5–Si187 changes, so some of the functionals' spread may come from that.", "HSE06": 2.05, "HISS": 2.19, "r²SCAN": 2.16}, {"member": "at a depth of 0.6 Å (O139, which was bonded to one Hf and one Si)", "note": "In r²SCAN the end lies under 0.03 eV below the top, and so is hardly a minimum. In r²SCAN another route's end, with the products placed otherwise, lies 0.42 eV under this one's, so the barrier from there is that much higher. The two paths differ in whether Hf4–O137 changes, so some of the functionals' spread may come from that.", "HSE06": 2.52, "HISS": 2.76, "r²SCAN": 2.63}], "agreement": {"margin": 0.05, "all methods": {"on_each_member's_sign": {"agree": 2, "disagree": 0}, "on_each_pair's_order": {"agree": 1, "disagree": 0}}, "HISS against HSE06": {"on_each_member's_sign": {"agree": 2, "disagree": 0}, "on_each_pair's_order": {"agree": 1, "disagree": 0}, "mean_difference": 0.19, "mean_absolute_difference_as_percent_of_the_mean_size": 8.3, "mean_absolute_difference_in_changes_between_members_as_percent_of_their_mean_size": 21.3}, "r²SCAN against HSE06": {"on_each_member's_sign": {"agree": 2, "disagree": 0}, "on_each_pair's_order": {"agree": 1, "disagree": 0}, "mean_difference": 0.11, "mean_absolute_difference_as_percent_of_the_mean_size": 4.8, "mean_absolute_difference_in_changes_between_members_as_percent_of_their_mean_size": 0.0}}}]}